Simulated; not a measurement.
{"formula": "Li4DyTm3S8", "space_group": "R-3m", "property": "relaxed structure and formation energy", "method": {"name": "r²SCAN", "program": "our DFT code", "known_error": "On compounds of trivalent lanthanides with 4f in the core in our tests, it missed measured volumes by 1.5% and five formation enthalpies by 0.1 eV per atom on average. Its competing phases and elements may have used any of our builds. Put on one zero, their energies agreed within 0.13 meV per atom in nine of ten, but about one magnetic run in fifty ended in another state."}, "notes": ["A learned potential took the relaxation's first steps, and DFT finished it. No distortion of lower symmetry was looked for, except any that an order of spins or orbitals brings, so the crystal may be unstable against one.", "The hull is built from a list of measured and predicted phases of these elements, in the same method. Most of those were relaxed by a learned potential and then loosely by DFT, which in a few left the potential's cell as it was.", "A label such as Li1 counts that element's sites, in the structure's order.", "The formation energy is relative to bcc Li, hcp Dy (taken without spin, though weak 5d moments would lower that metal by about 20 meV per atom in r²SCAN with 4f frozen), hcp Tm (taken without spin, though weak 5d moments would lower that metal by about 25 meV per atom in r²SCAN with 4f frozen) and orthorhombic S₈.", "Our list of phases has no other structure of this formula, so none was compared.", "Dy and Tm are calculated as trivalent, with their 4f electrons held in the core, so those moments and levels are left out. Their PAW files are pslibrary's, regenerated with an added f projector that was set by agreement with VASP.", "Holding 4f in the core leaves false steps in formation energy from one lanthanide to the next. The energy above the hull mostly cancels these steps. A frozen 4f shell overstates the lanthanides' contraction. In our r²SCAN tests against measured cells, insulators' volumes were typically 2% too large with Pr or Nd and 1 to 2% too small with Dy to Tm, against 0.5% too large with Y, La or Lu. Tm's empty 4f level may really lie below the conduction band, and narrow the gap.", "The gap in r²SCAN is usually too narrow, unless a real 4f level lies inside it."], "caution": "Some of these results are doubtful; see the notes after them.", "values": {"formation_energy_eV_per_atom": -2.137, "energy_above_hull_meV_per_atom": 1, "band_gap_eV": 2.41, "density_g_per_cm3": 4.98, "volume_Å3_per_atom": 19.85, "magnetic_order_without_4f_moments": "none", "dimensions_of_bonding": 3, "is_polar": false, "nearest_neighbours_Å": {"Tm–S": 2.69, "Li–S": 2.7, "Dy–S": 2.72}, "neighbours": {"Li1": "6 S at 2.70 Å [LiS₆ octahedron]", "Li2": "6 S at 2.72 Å [LiS₆ octahedron]", "Dy": "6 S at 2.72 Å [DyS₆ octahedron]", "Tm": "6 S (4 at 2.69 and 2 at 2.70 Å) [TmS₆ octahedron]", "S1": "3 Tm at 2.70 Å and 3 Li at 2.72 Å", "S2": "2 Tm at 2.69 Å, 3 Li (1 at 2.70 and 2 at 2.72 Å) and 1 Dy at 2.72 Å"}, "shortest_distances_of_other_pairs_Å": {"Li–Dy": 3.8, "Li–Tm": 3.8, "Li–Li": 3.86, "Dy–Tm": 3.86, "Tm–Tm": 3.86}, "lowest_mixture_of_other_formulas": [{"formula": "LiTmS2", "space_group": "R-3m", "share_of_atoms": 0.75, "formation_energy_eV_per_atom": -2.141, "structure_is_by_analogy": true}, {"formula": "LiDyS2", "space_group": "R-3m", "share_of_atoms": 0.25, "formation_energy_eV_per_atom": -2.126, "structure_is_from": "the Materials Project"}], "energy_above_that_mixture_meV_per_atom": 1}, "structure": {"cell": {"a": 7.72, "c": 18.462}, "sites": [["Li", "3a", 0, 0, 0], ["Li", "9e", 0.5, 0, 0], ["Dy", "3b", 0, 0, 0.5], ["Tm", "9d", 0.5, 0, 0.5], ["S", "6c", 0, 0, 0.2488], ["S", "18h", 0.1651, 0.8349, 0.0841]], "relaxed_in": "r²SCAN", "before_relaxation": {"source": "a calculated one from the Alexandria database", "space_group": "R-3m", "cell": {"a": 7.744, "c": 18.494}, "sites": [["Li", "3a", 0, 0, 0], ["Li", "9e", 0.5, 0, 0], ["Dy", "3b", 0, 0, 0.5], ["Tm", "9d", 0.5, 0, 0.5], ["S", "6c", 0, 0, 0.2492], ["S", "18h", 0.1652, 0.8348, 0.0837]]}}, "notes_on_the_results": {"notes": ["Through its 6 S, Li1 shares edges with 6 Li and 6 Tm, and corners with 6 Dy. Through its 6 S, Li2 shares edges with 6 Li, 2 Dy and 4 Tm, and corners with 6 Tm. Through its 6 S, Dy shares edges with 6 Li and 6 Tm, and corners with 6 Li. Through its 6 S, Tm shares edges with 6 Li, 2 Dy and 4 Tm, and corners with 6 Li.", "No moments survive from a start with parallel spins.", "Whether the band gap is direct is left open, since the calculated cell is nearly 4 copies of a smaller one, whose bands it folds together."]}, "run_times": {"relaxation_and_ground_state": ["The learned potential PET-OMat, first guess at the structure, which DFT may not use (16 atoms): 7 s on 4 vCPUs (AMD EPYC).", "Our DFT code, r²SCAN single point, 2 runs (16 atoms): 11 s (3×3×3 k-mesh, spin-polarised) and 22 s (5×5×5 k-mesh) on 4 vCPUs (Intel Xeon).", "Our DFT code, r²SCAN relaxation (16 atoms, 3×3×3 k-mesh, 6 steps): 16 s on 4 vCPUs (Intel Xeon).", "Our DFT code, r²SCAN single point with band energies (16 atoms, 3×3×3 k-mesh, bands at 49 k-points): 12 s on 16 vCPUs (Intel Xeon).", "Our DFT code, r²SCAN single point with band energies (16 atoms, 3×3×3 k-mesh, bands at 15 k-points): 9 s on 4 vCPUs (Intel Xeon).", "Together these used 7.5 vCPU-minutes."]}}